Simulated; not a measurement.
{"material": "amorphous SiO₂/largely crystalline HfO₂ with an oxide layer of 50% Ce and 50% In", "family": "dipole layers between amorphous silica and largely crystalline hafnia", "design": {"dopant": "Ce", "codopant": "In", "share": 50}, "added_cations_1e14_per_cm2": {"Ce": 3.63, "In": 3.63}, "method": "Learned potentials made this structure. NEP89 quenched the two films, and PET-MAD relaxed them, and then, with every mass set to 25 u, melted the middle of the stack at 5000 K, held it at 3200 K for 4.5 ps, cooled it to 1400 K in 9 ps and then to 100 K, and relaxed it. r²SCAN at 500 eV (PAW, Γ point, dipole correction) then relaxed it for up to 12 steps, towards 0.12 eV/Å. Atoms tagged 0 stayed where the potentials put them, and those tagged 2 moved as one body. The undoped stacks' and crystalline oxides' values were calculated beforehand in the DFT code, with the same PAW files. A threshold shift is the vacuum step of a blank, which is the same stack with a layer of HfO₂, less this stack's.", "check_against_measurements": "This method missed its check: for six elements, differences between mean shifts were 0.32 V off, where 0.25 was allowed and predicting no change gives 0.44. That supports a large change's direction, and not its size. The other quantities are unchecked. No measured shift was compared for Ce. No measured shift was compared for In.", "limits": "There is no silicon channel, gate metal or fixed charge, and the layer was put at the interface by hand. The potentials have no explicit long-range electrostatics. PET-MAD's energies favour large dipoles more than r²SCAN's do, so it probably exaggerates differences between layers. The slab's free faces can set its gap. The melt's height is fixed by an assumed volume for each oxide, which the added thickness mostly repeats.", "note": "This is one small glass. Its step scatters from glass to glass by 0.6 to 1.2 V, depending on the layer, so only the mean of many is a prediction. A state's shares are as the DFT code divides it among the atoms, and another division would give other shares.", "zero_of_the_shifts": "The blank only adds HfO₂ to HfO₂, which should shift nothing, yet its vacuum step lies 0.26 ± 0.05 V from that of the stack with no layer, for an unknown cause. So the zero of these shifts is unsure by about that much, and those from the blank were mostly more negative than the measured ones.", "threshold_shift_of_all_cells_V": {"mean": -0.339, "standard_error": 0.061, "cells": 121, "mean_from_the_stack_with_no_layer": -0.083}, "r2SCAN": {"vacuum_step_hafnia_less_silica_eV": -1.362, "slab_gap_eV": 1.72, "highest_filled_state_shares": {"O": 0.95, "Si": 0.0, "Hf": 0.05, "In": 0.0, "Ce": 0.0}, "lowest_empty_state_shares": {"O": 0.04, "Si": 0.0, "Hf": 0.0, "In": 0.0, "Ce": 0.95}, "threshold_shift_V": -0.231, "largest_force_left_eV_per_angstrom": 0.093, "dopants": {"Ce": {"effective_coordination_number": 5.49, "oxygen_bond_angstrom": 2.251, "share_of_its_oxygens_on_Si": 0.48, "share_of_its_oxygens_on_Hf": 0.48}, "In": {"effective_coordination_number": 4.56, "oxygen_bond_angstrom": 2.105, "share_of_its_oxygens_on_Si": 0.4, "share_of_its_oxygens_on_Hf": 0.55}}, "Si_O_Si_bridges": 40, "oxygens_on_one_Si": 16, "O_O_bonds": 0}, "structure_from_the_learned_potentials": {"cell_angstrom": [10.5, 10.5, 29.0], "elements": "O O O Si O O Si O O Si Si Si O O Si Si O Si O Si O Si Si Si O O Si O Si O O O Si Si O O Si O O Si O O Si O O O O O O O O O O Si O Si Si O O Si O O O O O O O O Si O O O O O O O Hf Hf Hf Hf Hf Hf O Hf O Hf O O O O Hf O Hf O O O Hf O O Hf O O O O O O Hf Hf O O O O Hf Hf O O O O O O O O O O Hf O O O O O Hf Hf Hf Hf O Hf O Hf O O O O O Hf O O O O O O In Ce In O O In O Ce O O In O O O Ce Ce", "tags": "1001000010000011101111011111001000101000010000101111001100011000011101012112222121111112122211222211221111112121212121112122212122112222121212211111111111111111111111", "positions_angstrom": [[0.793, 2.569, 13.606], [1.394, 6.51, 7.394], [8.62, 4.161, 5.137], [0.53, 6.551, 10.898], [8.257, 10.079, 8.676], [5.277, 7.773, 5.608], [3.845, 8.242, 6.176], [9.301, 0.424, 6.575], [5.097, 8.428, 10.013], [4.896, 7.31, 8.887], [1.675, 0.043, 8.762], [8.517, 4.153, 8.264], [9.757, 8.275, 7.308], [2.667, 0.768, 7.725], [8.382, 10.26, 10.324], [6.996, 2.444, 11.047], [5.998, 2.76, 12.293], [6.628, 7.547, 6.462], [4.436, 6.016, 9.751], [3.617, 0.723, 10.883], [4.083, 1.893, 9.869], [7.742, 9.788, 16.462], [4.367, 3.67, 6.179], [5.854, 9.078, 11.274], [9.843, 0.001, 10.952], [10.202, 5.232, 11.346], [8.666, 4.786, 11.218], [0.55, 7.578, 12.137], [2.022, 5.938, 6.011], [6.277, 7.185, 8.029], [7.472, 9.036, 10.95], [3.202, 4.806, 6.045], [3.911, 0.792, 6.714], [8.727, 9.536, 7.226], [6.404, 2.861, 9.576], [3.847, 7.892, 7.78], [0.248, 8.233, 13.596], [3.892, 2.138, 5.756], [4.679, 3.568, 7.769], [0.535, 7.675, 8.114], [0.061, 2.708, 6.305], [8.403, 3.191, 11.437], [7.195, 4.681, 5.807], [7.486, 8.92, 6.394], [1.434, 8.998, 8.358], [0.747, 5.16, 5.294], [1.147, 7.592, 14.823], [3.81, 9.864, 5.934], [10.42, 7.206, 9.546], [7.396, 0.932, 10.831], [2.458, 9.864, 17.033], [2.793, 1.3, 12.166], [7.202, 4.192, 7.345], [10.064, 4.243, 5.956], [7.796, 5.478, 12.402], [3.428, 5.739, 11.021], [5.148, 2.332, 8.697], [7.341, 6.294, 5.746], [0.371, 0.977, 8.561], [3.933, 6.092, 13.869], [2.376, 10.42, 10.204], [2.702, 7.331, 5.422], [9.688, 4.899, 7.408], [8.979, 2.593, 8.381], [5.714, 4.137, 5.329], [1.98, 6.065, 10.417], [3.554, 4.207, 11.509], [8.277, 4.971, 9.639], [9.943, 1.676, 7.43], [5.802, 8.327, 12.691], [5.21, 1.019, 7.71], [4.921, 10.432, 11.422], [9.985, 0.737, 23.863], [4.606, 6.841, 17.948], [6.535, 4.327, 20.155], [1.236, 3.13, 21.848], [2.988, 4.548, 22.329], [1.236, 1.885, 23.435], [8.242, 7.13, 23.438], [3.094, 5.536, 18.332], [6.488, 4.549, 22.328], [8.139, 3.073, 19.711], [6.859, 0.673, 16.668], [8.36, 7.996, 19.717], [4.112, 7.233, 14.992], [1.077, 3.201, 15.448], [9.196, 10.477, 16.229], [8.247, 8.379, 21.856], [0.146, 8.583, 17.965], [1.237, 5.658, 22.048], [9.988, 9.794, 22.341], [1.239, 8.379, 21.855], [8.45, 2.161, 16.46], [9.994, 3.782, 20.023], [9.992, 8.426, 23.818], [2.987, 8.428, 23.811], [8.237, 1.883, 23.433], [2.985, 3.18, 23.804], [4.812, 4.244, 18.022], [4.156, 2.885, 16.536], [9.986, 3.179, 23.809], [4.736, 0.409, 22.045], [9.948, 9.602, 20.13], [8.531, 6.669, 18.034], [1.709, 6.644, 17.419], [7.46, 5.836, 15.612], [4.744, 8.02, 19.713], [3.117, 0.253, 18.652], [4.739, 5.662, 22.04], [8.564, 1.287, 18.724], [6.485, 3.179, 23.799], [1.16, 1.034, 18.777], [2.985, 9.796, 22.338], [6.467, 0.311, 18.746], [2.992, 5.985, 23.857], [2.877, 2.132, 15.247], [8.239, 0.406, 22.049], [10.42, 2.178, 16.678], [2.894, 6.968, 19.842], [2.393, 3.825, 17.219], [2.987, 0.739, 23.86], [3.212, 1.8, 20.045], [1.235, 0.407, 22.05], [4.734, 3.136, 21.845], [6.487, 9.797, 22.337], [6.539, 7.038, 19.677], [6.489, 5.986, 23.856], [10.024, 6.928, 20.189], [8.243, 3.13, 21.847], [8.24, 5.659, 22.045], [10.112, 10.497, 18.171], [4.777, 3.036, 19.76], [4.736, 1.885, 23.429], [4.74, 7.132, 23.435], [9.988, 5.984, 23.861], [9.989, 4.545, 22.333], [8.294, 2.828, 14.711], [1.239, 7.131, 23.44], [10.481, 4.886, 15.675], [6.49, 8.428, 23.809], [2.866, 9.464, 20.154], [4.738, 8.384, 21.853], [6.485, 0.739, 23.858], [1.072, 7.976, 19.738], [5.364, 3.179, 15.068], [6.398, 1.814, 20.024], [2.988, 4.813, 14.319], [0.498, 9.797, 13.607], [5.445, 5.503, 13.649], [7.905, 9.323, 18.067], [0.546, 0.908, 12.417], [10.042, 6.7, 16.288], [2.7, 8.121, 16.111], [4.698, 1.598, 18.014], [9.291, 7.685, 14.153], [6.94, 3.999, 13.822], [2.997, 4.355, 20.059], [6.677, 5.725, 17.719], [7.763, 3.615, 17.74], [6.616, 9.511, 20.277], [1.363, 2.866, 19.758], [3.527, 6.651, 12.377], [7.064, 8.69, 15.588], [4.857, 9.575, 18.448], [3.752, 3.016, 13.215], [7.082, 7.223, 13.933]]}, "structure_after_r2SCAN": {"cell_angstrom": [10.5, 10.5, 29.0], "elements": "O O O Si O O Si O O Si Si Si O O Si Si O Si O Si O Si Si Si O O Si O Si O O O Si Si O O Si O O Si O O Si O O O O O O O O O O Si O Si Si O O Si O O O O O O O O Si O O O O O O O Hf Hf Hf Hf Hf Hf O Hf O Hf O O O O Hf O Hf O O O Hf O O Hf O O O O O O Hf Hf O O O O Hf Hf O O O O O O O O O O Hf O O O O O Hf Hf Hf Hf O Hf O Hf O O O O O Hf O O O O O O In Ce In O O In O Ce O O In O O O Ce Ce", "tags": "1001000010000011101111011111001000101000010000101111001100011000011101012112222121111112122211222211221111112121212121112122212122112222121212211111111111111111111111", "positions_angstrom": [[0.725, 2.503, 13.419], [1.394, 6.51, 7.394], [8.62, 4.161, 5.137], [0.606, 6.494, 10.808], [8.257, 10.079, 8.676], [5.277, 7.773, 5.608], [3.845, 8.242, 6.176], [9.301, 0.424, 6.575], [5.046, 8.507, 9.938], [4.896, 7.31, 8.887], [1.675, 0.043, 8.762], [8.517, 4.153, 8.264], [9.757, 8.275, 7.308], [2.667, 0.768, 7.725], [8.386, 10.18, 10.321], [7.116, 2.411, 10.993], [6.166, 2.808, 12.248], [6.628, 7.547, 6.462], [4.533, 6.021, 9.782], [3.613, 0.739, 10.86], [4.07, 1.913, 9.856], [7.834, 9.631, 16.119], [4.367, 3.67, 6.179], [5.796, 9.091, 11.224], [9.859, -0.161, 10.933], [10.313, 5.166, 11.286], [8.781, 4.713, 11.147], [0.685, 7.544, 12.013], [2.022, 5.938, 6.011], [6.277, 7.185, 8.029], [7.431, 8.98, 10.969], [3.202, 4.806, 6.045], [3.911, 0.792, 6.714], [8.727, 9.536, 7.226], [6.442, 2.8, 9.553], [3.847, 7.892, 7.78], [0.348, 8.187, 13.456], [3.892, 2.138, 5.756], [4.679, 3.568, 7.769], [0.535, 7.675, 8.114], [0.061, 2.708, 6.305], [8.561, 3.114, 11.296], [7.195, 4.681, 5.807], [7.486, 8.92, 6.394], [1.434, 8.998, 8.358], [0.747, 5.16, 5.294], [1.164, 7.447, 14.683], [3.81, 9.864, 5.934], [10.408, 7.166, 9.519], [7.449, 0.875, 10.861], [2.043, 9.666, 17.073], [2.847, 1.321, 12.166], [7.202, 4.192, 7.345], [10.064, 4.243, 5.956], [7.902, 5.404, 12.313], [3.45, 5.693, 10.964], [5.148, 2.332, 8.697], [7.341, 6.294, 5.746], [0.371, 0.977, 8.561], [3.958, 6.012, 13.812], [2.344, 10.444, 10.222], [2.702, 7.331, 5.422], [9.688, 4.899, 7.408], [8.979, 2.593, 8.381], [5.714, 4.137, 5.329], [2.042, 6.027, 10.273], [3.592, 4.155, 11.404], [8.291, 4.99, 9.622], [9.943, 1.676, 7.43], [5.639, 8.274, 12.59], [5.21, 1.019, 7.71], [4.94, 10.484, 11.391], [10.197, 0.54, 23.529], [4.79, 6.663, 17.704], [6.745, 4.125, 19.796], [1.448, 2.934, 21.513], [3.2, 4.351, 21.994], [1.448, 1.688, 23.101], [8.453, 6.933, 23.104], [3.26, 5.434, 18.146], [6.7, 4.352, 21.994], [8.362, 2.814, 19.384], [6.996, 0.542, 16.337], [8.668, 7.82, 19.324], [4.072, 7.153, 14.938], [1.18, 3.068, 15.203], [9.316, 10.25, 15.902], [8.459, 8.182, 21.522], [-0.134, 8.254, 17.689], [1.449, 5.461, 21.714], [10.2, 9.597, 22.007], [1.451, 8.183, 21.521], [8.622, 1.943, 16.185], [10.157, 3.654, 19.702], [10.204, 8.229, 23.484], [3.199, 8.231, 23.477], [8.449, 1.686, 23.099], [3.197, 2.983, 23.469], [4.946, 4.095, 17.771], [4.221, 2.77, 16.34], [10.198, 2.982, 23.474], [4.948, 0.213, 21.71], [10.215, 9.412, 19.767], [8.702, 6.293, 17.843], [1.806, 6.638, 17.428], [7.643, 5.746, 15.35], [4.972, 7.887, 19.408], [3.207, 0.145, 18.466], [4.951, 5.465, 21.706], [8.798, 1.04, 18.373], [6.697, 2.982, 23.465], [1.288, 0.959, 18.609], [3.197, 9.599, 22.003], [6.564, 0.1, 18.379], [3.204, 5.788, 23.522], [2.989, 2.029, 15.005], [8.451, 0.209, 21.715], [10.61, 1.895, 16.386], [3.139, 6.798, 19.655], [2.459, 3.662, 17.137], [3.199, 0.543, 23.525], [3.406, 1.627, 19.795], [1.447, 0.211, 21.716], [4.946, 2.939, 21.511], [6.698, 9.6, 22.003], [6.759, 6.879, 19.36], [6.701, 5.789, 23.522], [10.267, 6.727, 19.9], [8.455, 2.933, 21.513], [8.452, 5.462, 21.71], [10.419, 10.313, 17.75], [4.987, 2.837, 19.468], [4.947, 1.688, 23.095], [4.952, 6.935, 23.101], [10.2, 5.787, 23.527], [10.2, 4.348, 21.999], [8.447, 2.694, 14.473], [1.451, 6.934, 23.105], [10.642, 4.746, 15.544], [6.702, 8.231, 23.474], [3.066, 9.287, 19.864], [4.95, 8.187, 21.518], [6.696, 0.542, 23.523], [1.27, 7.776, 19.375], [5.512, 3.116, 14.964], [6.591, 1.601, 19.662], [3.098, 4.672, 14.279], [0.72, 9.727, 13.526], [5.479, 5.47, 13.531], [7.849, 9.041, 17.661], [0.609, 0.817, 12.298], [9.965, 6.55, 16.027], [2.634, 8.043, 15.996], [4.8, 1.427, 17.705], [9.347, 7.702, 13.914], [7.104, 4.054, 13.874], [3.225, 4.188, 19.799], [6.804, 5.484, 17.573], [7.941, 3.397, 17.445], [6.707, 9.331, 19.92], [1.546, 2.836, 19.379], [3.466, 6.557, 12.347], [7.083, 8.654, 15.158], [4.903, 9.419, 18.062], [4.021, 2.974, 13.069], [7.148, 7.205, 13.586]]}, "run_times": ["melt and quench of 2 cells with the learned potential PET-MAD, 64 runs (166 atoms): 2,064 to 6,425 s each on 4 vCPUs (AMD EPYC, Intel Xeon).", "r²SCAN relaxation, 127 runs (166 atoms): 439 to 4,465 s each on 16 vCPUs (AMD EPYC, Intel Xeon).", "HSE06 single point, 4 runs (166 atoms): 802 to 1,595 s each on 16 vCPUs (AMD EPYC, Intel Xeon).", "r²SCAN relaxation, with no result as it passed its time limit: 21,604 s on 16 vCPUs (AMD EPYC)."]}